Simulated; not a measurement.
{"formula": "Sc8Ni2Au", "space_group": "C2/m", "property": "orbital make-up of the electronic states", "method": {"name": "r²SCAN, with Löwdin's projections of the states", "program": "our DFT code", "known_error": "In our tests on 61 crystals, our DFT code and VASP agreed within 0.05 eV on a centre and 1 point on a share nine times in ten, but another choice of orbitals often changes a share by 10 to 60% of itself, and typically moves a centre by 0.1 eV, or by 0.3 for an early metal's d and 0.7 for a metal's p."}, "notes": ["Our DFT code projects the states on free atoms' orbitals, made orthogonal by Löwdin's method, and our own script averages over energy, so counts and shares are approximate.", "A shell's centre is the mean energy of the middle 80% of its filled states, over all its element's atoms, and its marks are the means around their 10% and 90% points. Its count includes its share of the bonds, so a formally empty shell has one too.", "Energies are from the Fermi level, and states are counted down to −12 eV, or −17 for Sc 3d. A shell may have gaps between its marks, so its centre is a mean and needn't be a level. Weight in a distant band can pull a mark far out, and the centre too.", "Densities of states are of both spins, and are converged to about 5%, except beside narrow peaks and in dips. Those at the Fermi level are averaged over about 0.1 eV, so beside a steep edge they take in its tail.", "The rest of the states lies in shells that aren't named, such as most elements' outer s, or in no orbital, as between the atoms. Most metals' empty p shells aren't projected on, so their neighbours' counts and shares take in part of that weight.", "The d shell of Sc is wide enough to take in part of the neighbours' states, so its weight in the filled states and at the Fermi level can be too high.", "These states are calculated without spin–orbit coupling, which would split Au 5d.", "The remaining notes are on the crystal's structure and ground state.", "r²SCAN can give a metal moments that are too large, or that the real one lacks, and can choose the wrong order."], "values": {"filled_shells": {"Sc 3d": {"electrons_per_atom": 1.9, "centre_eV": -1.3, "lower_mark_eV": -3.4, "upper_mark_eV": -0.2}, "Ni 3d": {"electrons_per_atom": 8.9, "centre_eV": -2.34, "lower_mark_eV": -2.8, "upper_mark_eV": -1.6}, "Au 5d": {"electrons_per_atom": 9.6, "centre_eV": -5.04, "lower_mark_eV": -5.5, "upper_mark_eV": -4.3}}, "states_at_the_fermi_level_per_eV_per_atom": 0.77, "mean_states_per_eV_per_atom_in_ranges_from_the_fermi_level": {"−1.5 to 0 eV": 0.85, "−0.3 to 0 eV": 1.04, "0 to 0.3 eV": 0.78, "0 to 1.5 eV": 1.23}, "shares_at_the_fermi_level_percent": {"Sc 3d": 73, "Ni 3d": 6, "Au 5d": 1, "the rest": 20}, "states_at_the_fermi_level_per_eV_per_atom_of_its_element": {"Sc 3d": 0.77, "Ni 3d": 0.25, "Au 5d": 0.065}}, "structure": {"cell": {"a": 16.517, "b": 3.362, "c": 8.415, "beta": 101.8}, "sites": [["Sc", "4i", 0.1581, 0, 0.5026], ["Sc", "4i", 0.1818, 0, 0.8811], ["Sc", "4i", 0.3705, 0, 0.8352], ["Sc", "4i", 0.4697, 0, 0.3011], ["Ni", "4i", 0.2534, 0, 0.2791], ["Au", "2a", 0, 0, 0]], "relaxed_in": "r²SCAN", "starting_structure": "a calculated one from the Alexandria database"}, "ground_state": {"method": "r²SCAN", "program": "our DFT code", "energy_above_hull_meV_per_atom": 97, "magnetic_order": "antiferromagnetic"}, "notes_on_the_results": {"notes": ["Within 1.5 eV of the Fermi level the density of states, per eV and atom and averaged over about 0.1 eV, is highest (1.78) at +1.45 eV. Within 1.5 eV of the Fermi level it is lowest (0.56) at −1.00 eV."]}, "run_times": {"this_property": ["Our DFT code, r²SCAN single point with density of states (11 atoms, 605 k-points, 3,200-point k-mesh for the density of states, spin-polarised): 14 min on 16 vCPUs (AMD EPYC)."]}}